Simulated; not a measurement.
{"formula": "Sr3Cu4Ag2", "space_group": "C2/m", "property": "orbital make-up of the electronic states", "method": {"name": "r²SCAN, with Löwdin's projections of the states", "program": "our DFT code", "known_error": "In our tests on 61 crystals, our DFT code and VASP agreed within 0.05 eV on a centre and 1 point on a share nine times in ten, but another choice of orbitals often changes a share by 10 to 60% of itself, and typically moves a centre by 0.1 eV, or by 0.3 for an early metal's d and 0.7 for a metal's p."}, "notes": ["Our DFT code projects the states on free atoms' orbitals, made orthogonal by Löwdin's method, and our own script averages over energy, so counts and shares are approximate.", "A shell's centre is the mean energy of the middle 80% of its filled states, over all its element's atoms, and its marks are the means around their 10% and 90% points. Its count includes its share of the bonds, so a formally empty shell has one too.", "Energies are from the Fermi level, and states are counted down to −12 eV. A shell may have gaps between its marks, so its centre is a mean and needn't be a level. Weight in a distant band can pull a mark far out, and the centre too.", "Densities of states are of both spins, and are converged to about 5%, except beside narrow peaks and in dips. Those at the Fermi level are averaged over about 0.1 eV, so beside a steep edge they take in its tail.", "The empty d shell of Sr is projected on for the shares, and not for the counts.", "The d shell of Sr is wide enough to take in part of the neighbours' states, so its weight at the Fermi level can be too high."], "caution": "Some of these results are doubtful; see the notes after them.", "values": {"filled_shells": {"Cu 3d": {"electrons_per_atom": 9.9, "centre_eV": -2.8, "lower_mark_eV": -3.5, "upper_mark_eV": -2.2}, "Ag 4d": {"electrons_per_atom": 9.9, "centre_eV": -5.28, "lower_mark_eV": -5.6, "upper_mark_eV": -4.5}}, "states_at_the_fermi_level_per_eV_per_atom": 0.36, "mean_states_per_eV_per_atom_in_ranges_from_the_fermi_level": {"−1.5 to 0 eV": 0.32, "−0.3 to 0 eV": 0.32, "0 to 0.3 eV": 0.44, "0 to 1.5 eV": 0.61}, "shares_at_the_fermi_level_percent": {"Sr 4d": 39, "Cu 3d": 7, "Ag 4d": 2, "the rest": 53}, "states_at_the_fermi_level_per_eV_per_atom_of_its_element": {"Sr 4d": 0.42, "Cu 3d": 0.055, "Ag 4d": 0.029}}, "structure": {"cell": {"a": 11.398, "b": 4.39, "c": 8.739, "beta": 103.47}, "sites": [["Sr", "2a", 0, 0, 0], ["Sr", "4i", 0.3365, 0, 0.3305], ["Cu", "4i", 0.0542, 0, 0.3975], ["Cu", "4i", 0.2729, 0, 0.9536], ["Ag", "4i", 0.3846, 0, 0.7233]], "relaxed_in": "r²SCAN", "starting_structure": "a calculated one from the Alexandria database"}, "ground_state": {"method": "r²SCAN", "program": "our DFT code", "energy_above_hull_meV_per_atom": 58, "magnetic_order": "none"}, "notes_on_the_results": {"notes": ["Within 1.5 eV of the Fermi level the density of states, per eV and atom and averaged over about 0.1 eV, is highest (0.74) at +1.25 eV. Within 1.5 eV of the Fermi level it is lowest (0.27) at −0.35 eV.", "The rest of the states lies in shells that aren't named, such as most elements' outer s, or in no orbital, as between the atoms. At the Fermi level it is so large that the named shells are a poor description. Most metals' empty p shells aren't projected on, so their neighbours' counts and shares take in part of that weight."]}, "run_times": {"this_property": ["Our DFT code, r²SCAN single point with density of states, 2 runs (9 atoms, 405 k-points, 2,048-point k-mesh for the density of states): 45 to 63 s each on 16 vCPUs.", "Of these, the runs added for the analysis of the shells (methods run: r²SCAN) used 12 vCPU-minutes.", "Of these, the runs added for the analysis of the Fermi level (methods run: r²SCAN) used 17 vCPU-minutes.", "A calculation may also rest on runs that weren't added for it."]}}